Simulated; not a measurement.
{"formula": "Mn5As", "space_group": "C2/m", "property": "relaxed structure and formation energy", "method": {"name": "r²SCAN", "program": "dft", "known_error": "On magnetic metals in our tests, it missed measured formation enthalpies by 0.08 eV per atom and volumes by 2% on average. Its competing phases and elements may have used any of our builds. Put on one zero, their energies agreed within 0.13 meV per atom in nine of ten, but about one magnetic run in fifty ended in another state."}, "notes": ["A learned potential took the relaxation's first steps, and DFT finished it. No distortion of lower symmetry was looked for, except any that an order of spins or orbitals brings, so the crystal may be unstable against one.", "The hull is built from a list of measured and predicted phases of these elements, in the same method. Most of those were relaxed by a learned potential and then loosely by DFT, which in a few left the potential's cell as it was.", "In our tests the cohesive energies of 22 transition metals missed by 0.4 eV per atom on average, and a compound carries its elements' errors in proportion.", "The states at the Fermi level are averaged over about 0.1 eV.", "A label such as Mn1 counts that element's sites, in the structure's order.", "The formation energy is relative to antiferromagnetic δ-Mn (lower in r²SCAN than its usual form) and black As (not its usual form).", "Our list of phases has no other structure of this formula, so none was compared.", "r²SCAN can give a metal moments that are too large, or that the real one lacks, and can choose the wrong order.", "r²SCAN's large moments on Mn made several metals' volumes over 5% too large in our tests."], "values": {"formation_energy_eV_per_atom": -0.103, "energy_above_hull_meV_per_atom": 81, "cohesive_energy_eV_per_atom": 3.27, "band_gap_eV": 0.0, "states_at_fermi_level_per_eV_per_atom": 0.59, "unenhanced_sommerfeld_coefficient_mJ_per_K2_per_mol_of_atoms": 1.4, "density_g_per_cm3": 6.78, "volume_Å3_per_atom": 14.27, "magnetic_order": "antiferromagnetic", "kind_of_order_is_decided_in_this_method": true, "net_moment_μB_per_formula_unit": 0.0, "dimensions_of_bonding": 3, "is_polar": false, "nearest_neighbours_Å": {"Mn–Mn": 2.61, "Mn–As": 2.68}, "neighbours": {"Mn1": "10 Mn (4 at 2.68, 4 at 2.70 and 2 at 2.77 Å) and 2 As at 2.80 Å", "Mn2": "10 Mn at 2.65 to 2.85 Å and 2 As at 2.69 Å", "Mn3": "9 Mn at 2.61 to 2.85 Å and 3 As (1 at 2.68 and 2 at 2.75 Å)", "As": "12 Mn at 2.68 to 2.80 Å [AsMn₁₂ cuboctahedron]"}, "lowest_mixture_of_other_formulas": [{"formula": "Mn3As", "space_group": "Cmcm", "share_of_atoms": 0.667, "formation_energy_eV_per_atom": -0.275, "structure_is_from": "the Materials Project"}, {"formula": "Mn", "share_of_atoms": 0.333}], "energy_above_that_mixture_meV_per_atom": 81}, "structure": {"cell": {"a": 8.767, "b": 3.745, "c": 5.603, "beta": 111.44}, "sites": [["Mn", "2a", 0, 0, 0], ["Mn", "4i", 0.3384, 0, 0.1571], ["Mn", "4i", 0.3285, 0, 0.6606], ["As", "2c", 0, 0, 0.5]], "relaxed_in": "r²SCAN", "before_relaxation": {"source": "a calculated one from the Alexandria database", "space_group": "C2/m", "cell": {"a": 8.148, "b": 3.554, "c": 5.205, "beta": 108.69}, "sites": [["Mn", "2a", 0, 0, 0], ["Mn", "4i", 0.329, 0, 0.1557], ["Mn", "4i", 0.3332, 0, 0.6729], ["As", "2c", 0, 0, 0.5]]}}, "notes_on_the_results": {"notes": ["Through its 2 As, Mn1 shares corners with 22 Mn (Mn–As–Mn 58 to 180°). Through its 2 As, Mn2 shares edges with 3 Mn, and corners with 16 Mn (Mn–As–Mn 59 to 180°). Through its 3 As, Mn3 shares edges with 5 Mn, and corners with 23 Mn (Mn–As–Mn 58 to 180°)."]}, "run_times": {"relaxation_and_ground_state": ["The learned potential PET-OMat, first guess at the structure, which DFT may not use (6 atoms): 6 s on 4 vCPUs (AMD EPYC).", "r²SCAN single point, 20 runs (6 atoms, spin-polarised): from 14 s (135 k-points) to 47 s (392 k-points, light settings) on 4 vCPUs (Intel Xeon), summing to 8.8 min.", "r²SCAN single point, 22 runs (spin-polarised): from 6 s (12 atoms, 189 k-points, light settings) to 30 s (12 atoms, 486 k-points) on 16 vCPUs (Intel Xeon), summing to 5.9 min.", "r²SCAN relaxation, 4 runs (spin-polarised): from 20 s (6 atoms, 480 k-points, 7 steps) to 41 s (12 atoms, 240 k-points, 7 steps) on 16 vCPUs (Intel Xeon), summing to 1.9 min.", "r²SCAN single point with band energies (12 atoms, 486 k-points, bands at 326 k-points, spin-polarised): 81 s on 16 vCPUs (Intel Xeon).", "Together these used 3.0 vCPU-hours."]}}